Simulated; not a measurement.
{"property": "adsorption energy", "adsorbate": "Hdmae", "adsorbate_name": "2-dimethylaminoethanol", "adsorbate_formula": "C4H11NO", "surface": "bare Cu(111)", "series": ["Adsorption of Hdmae on the metals, nitrides and oxides that meet in selective deposition, changing the surface"], "definition": "The energy of the slab with one adsorbate, less those of the relaxed clean slab and the free adsorbate, so that a negative one means binding. It has no zero-point, thermal or spin–orbit term.", "method": "Plane-wave PAW DFT, with a dipole correction and Gaussian smearing of 0.2 eV, extrapolated to none. r²SCAN+rVV10 relaxed the slabs at a cutoff of 570 eV with a shifted 2×2 mesh, and their energies are single points with a shifted 4×4 mesh. rev-vdW-DF2 and vdW-DF2 each relaxed the lowest structure and its references again, with no search of its own (so a looser form may be lower in it) and with the slab scaled to its own lattice, at 510 eV (570 for vdW-DF2). The free adsorbate is in a box, at Γ with 0.01 eV of smearing, relaxed from a conformer that the learned potential OrbMol chose. The DFT code's cutoffs are the middle of a smooth edge, and its single points have its search for lower electronic states. The slab's runs have no spin.", "slab": "The slab was cut from the bulk crystal, with 4 atomic layers. The lowest 2 are held at the bulk's places. Its cell has 64 Cu, and one adsorbate on one side, which is 1.14 per nm².", "search": "The learned potential PET-MAD with D3 and another learned potential proposed poses from 240 starts and 48 further moves. DFT took a few steps in 10 trials, and went on to relax 4. The search was for the whole molecule, and didn't look for its reactions, whose products may lie much lower. Starts were put in contact, so a barrier may lie between the gas and a structure here.", "known_errors": "Against 16 measured energies of NH₃ and small organic molecules on Cu, Ag, Au and Pt, r²SCAN+rVV10 failed our check. It missed them by 0.22 eV on average (31% of their mean), always binding too strongly, and changes between like cases by 0.22 eV (42%). The other methods' errors in the energies were 11% in rev-vdW-DF2, 34% in vdW-DF2 and 55% in RPBE (4 cases). Against the RPA on its own structures, on Cu, Ru, Mo and TiN, r²SCAN+rVV10 bound molecules more strongly by 0.42 eV on average (44%, in 38 cases), and atoms and radicals by 0.45 eV (12%, in 17). rev-vdW-DF2 did so by 21% and 13%. In 70 random cases, two searches that were at least as thorough as this one differed by over 0.05 eV in five (by up to 1.2 eV, or about 50%), and in a sixth only one of them found a minimum with the molecule whole. So a lower structure is missed in a few per cent or more. In 25 cases, 1.3 to 2 times the area moved the energy by 0.02 eV on average (1%), and 0.19 at most. On ten metallic faces two more held layers moved CO's and O's energies by 0.06 eV on average (2%), and by 0.13 at most.", "adsorption_energy_eV": {"r²SCAN+rVV10": -1.04, "rev-vdW-DF2": -0.77, "vdW-DF2": -0.55}, "agreement": "The 3 functionals agree on the sign. They span 0.49 eV, or 47% of r²SCAN+rVV10's value.", "log10_of_the_desorption_rate_per_s": {"about": "Only an estimate, which takes the binding energy for the barrier. Its prefactor of 1e16 per second is assumed, and could be off by two or three powers of ten. Each 0.1 eV of error in the energy is about another, and r²SCAN+rVV10 mostly binds too strongly, so the true rate is probably higher, and may lie outside the range. A reaction may come first.", "150 °C": {"r²SCAN+rVV10": 4, "range_over_the_functionals": [4, 9]}, "300 °C": {"r²SCAN+rVV10": 7, "range_over_the_functionals": [7, 11]}}, "in_r²SCAN+rVV10": {"geometry": {"about": "A bond here is a distance within 0.4 Å of the sum of two covalent radii, or 0.3 Å with H.", "binding": "Its N is bonded to 1 Cu of the surface.", "bonds_to_the_surface": {"adsorbate N (which had bonds to 3 C) to surface Cu": {"ang": [2.22], "bond_index_ICOBI": [0.17]}}, "height_of_its_lowest_N_over_the_outermost_Cu_ang": 2.45, "its_most_changed_bonds_free_and_adsorbed_ang": {"C–N": [[1.46, 1.483], [1.452, 1.474], [1.454, 1.474]], "C–H": [[1.099, 1.114], [1.104, 1.099], [1.104, 1.099], [1.105, 1.1]]}, "angles_free_and_adsorbed_deg": {"at its bonded N": [[110.5, 111.4, 112.0], [107.1, 107.8, 110.3]]}, "largest_move_in_the_slab_but_for_H_ang": {"Cu": 0.24}, "shortest_distance_to_its_periodic_images_ang": 4.52}, "parts_of_the_energy_eV": {"straining_the_slab": 0.13, "straining_the_adsorbate": 0.28, "between_its_periodic_images_without_the_slab": -0.01, "joining_the_two_in_those_shapes": -1.44}, "rVV10's_term_within_the_whole_eV": -0.54, "bader_charges_e": {"net_on_the_adsorbate's_atoms": 0.01, "at_its_closest_bonds_before_and_after": {"adsorbate N (which had bonds to 3 C)": [-1.05, -1.02], "surface Cu": [-0.03, 0.16]}}, "dipole_of_the_free_adsorbate_debye": 2.58, "work_function_clean_and_covered_eV": [4.93, 4.08], "d_band_centre_of_the_clean_site_from_the_fermi_level_eV": {"Cu": -2.6}, "other_relaxed_structures": [{"binding": "Its O is bonded to 1 Cu of the surface; its N is bonded to 1 Cu of the surface.", "closest_bonds": ["adsorbate O (which had bonds to 1 C and 1 H) to surface Cu, 2.17 Å", "adsorbate N (which had bonds to 3 C) to surface Cu, 2.32 Å"], "energy_from_the_same_zero_eV": -0.98}, {"binding": "Its O is bonded to 1 Cu of the surface.", "closest_bonds": ["adsorbate O (which had bonds to 1 C and 1 H) to surface Cu, 2.12 Å"], "energy_from_the_same_zero_eV": -0.9}], "structure": {"about": "In Å, from the slab's nearest atom, with z along the outward normal.", "cell_ang": [[10.07, 0.0, 0.0], [-5.035, 8.721, 0.0], [0.0, 0.0, 27.0]], "adsorbate": ["C -0.19 2.93 3.04", "N -1.36 2.22 2.48", "C -2.57 2.97 2.88", "C -1.47 0.87 3.08", "C -0.19 0.04 3.03", "O -0.46 -1.32 3.29", "H 0.74 2.45 2.71", "H -0.23 2.94 4.14", "H -0.19 3.96 2.67", "H -3.46 2.45 2.51", "H -2.62 3.06 3.97", "H -2.54 3.97 2.44", "H -1.79 0.96 4.13", "H -2.26 0.34 2.54", "H 0.52 0.36 3.79", "H 0.31 0.17 2.05", "H -0.85 -1.70 2.49"], "nearest_atoms_of_the_slab": ["Cu 0.00 0.00 0.00", "Cu -1.27 2.19 0.27", "Cu -2.54 4.39 0.00", "Cu -3.82 2.18 0.00", "Cu -1.28 -2.17 0.01", "Cu -2.55 -0.01 0.01", "Cu -0.01 4.39 0.01", "Cu 1.27 2.19 0.00", "Cu 2.51 0.01 0.02", "Cu 1.24 -2.17 0.03", "Cu -5.06 4.37 0.02", "Cu 2.50 4.37 0.03", "Cu -1.27 6.55 0.03", "Cu -5.05 0.01 0.03", "Cu -6.31 2.19 0.03", "Cu -3.79 -2.17 0.04"]}}, "as_the_other_functionals_relaxed_it": {"rev-vdW-DF2": {"lattice_longer_by_percent": 1.3, "bond_from_its_N_to_Cu_ang": 2.27}, "vdW-DF2": {"lattice_longer_by_percent": 5.4, "binding": "Its N is near enough to the surface's Cu for a long or partial bond.", "distance_from_its_N_to_Cu_ang": 2.51}}, "orbital_levels_from_the_vacuum_eV": {"about": "An empty level within 1.2 eV of the vacuum is left out.", "r²SCAN+rVV10": {"free_adsorbate": {"highest_filled": -5.57}}}, "runs_below": "They are those on the slab with its adsorbate, and any that ran out of memory. The references' had like inputs, and are left out with their warnings. The first steps were stopped after six on purpose, which the DFT code can call a failure.", "run_times": ["relaxations with a learned potential, and not DFT (81 atoms): 32 s on one shared H100.", "search for poses with the learned potential PET-MAD-S 1.6.0 and D3 (81 atoms): 1,052 s on 16 vCPUs (AMD EPYC).", "r²SCAN+rVV10 first steps from several poses in the DFT code, 3 runs (81 atoms): 464 to 1,195 s each on 8 vCPUs (AMD EPYC).", "r²SCAN+rVV10 relaxation, 4 runs (81 atoms): 91 to 522 s each on 8 vCPUs (AMD EPYC).", "r²SCAN+rVV10 single point, 3 runs (81 atoms): 328 to 681 s each on 16 vCPUs (AMD EPYC, Intel Xeon).", "rev-vdW-DF2 relaxation (81 atoms): 766 s on 8 vCPUs (AMD EPYC).", "rev-vdW-DF2 single point (81 atoms): 88 s on 16 vCPUs (AMD EPYC).", "vdW-DF2 relaxation (81 atoms): 514 s on 8 vCPUs (AMD EPYC).", "vdW-DF2 single point (81 atoms): 268 s on 16 vCPUs (Intel Xeon)."]}